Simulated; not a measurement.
{"formula": "YTi2Ge2", "space_group": "I4/mmm", "property": "orbital make-up of the electronic states", "method": {"name": "r²SCAN, with Löwdin's projections of the states", "program": "our DFT code", "known_error": "In our tests on 61 crystals, our DFT code and VASP agreed within 0.05 eV on a centre and 1 point on a share nine times in ten, but another choice of orbitals often changes a share by 10 to 60% of itself, and typically moves a centre by 0.1 eV, or by 0.3 for an early metal's d and 0.7 for a metal's p."}, "notes": ["Our DFT code projects the states on free atoms' orbitals, made orthogonal by Löwdin's method, and our own script averages over energy, so counts and shares are approximate.", "A shell's centre is the mean energy of the middle 80% of its filled states, over all its element's atoms, and its marks are the means around their 10% and 90% points. Its count includes its share of the bonds, so a formally empty shell has one too.", "Energies are from the Fermi level, and states are counted down to −17 eV. A shell may have gaps between its marks, so its centre is a mean and needn't be a level. Weight in a distant band can pull a mark far out, and the centre too.", "Densities of states are of both spins, and are converged to about 5%, except beside narrow peaks and in dips. Those at the Fermi level are averaged over about 0.1 eV, so beside a steep edge they take in its tail.", "The rest of the states lies in shells that aren't named, such as most elements' outer s, or in no orbital, as between the atoms. Most metals' empty p shells aren't projected on, so their neighbours' counts and shares take in part of that weight.", "The d shell of Y is wide enough to take in part of the neighbours' states, so its weight in the filled states and at the Fermi level can be too high.", "The remaining notes are on the crystal's structure and ground state.", "r²SCAN can give a metal moments that are too large, or that the real one lacks, and can choose the wrong order."], "structure": {"cell": {"a": 4.058, "c": 11.721}, "sites": [["Y", "2a", 0, 0, 0], ["Ti", "4d", 0, 0.5, 0.25], ["Ge", "4e", 0, 0, 0.3932]], "relaxed_in": "r²SCAN", "starting_structure": "a calculated one from the Open Quantum Materials Database"}, "values": {"filled_shells": {"Y 4d": {"electrons_per_atom": 2.1, "centre_eV": -2.32, "lower_mark_eV": -7.6, "upper_mark_eV": -0.5}, "Ti 3d": {"electrons_per_atom": 2.9, "centre_eV": -1.55, "lower_mark_eV": -4.1, "upper_mark_eV": -0.4}, "Ge 4s": {"electrons_per_atom": 1.3, "centre_eV": -9.06, "lower_mark_eV": -10.5, "upper_mark_eV": -6.3}, "Ge 4p": {"electrons_per_atom": 3.2, "centre_eV": -2.89, "lower_mark_eV": -5.3, "upper_mark_eV": -1.2}}, "states_at_the_fermi_level_per_eV_per_atom": 0.32, "mean_states_per_eV_per_atom_in_ranges_from_the_fermi_level": {"−1.5 to 0 eV": 0.72, "−0.3 to 0 eV": 0.38, "0 to 0.3 eV": 0.4, "0 to 1.5 eV": 0.64}, "shares_at_the_fermi_level_percent": {"Ti 3d": 67, "Y 4d": 21, "Ge 4p": 8, "the rest": 5}, "states_at_the_fermi_level_per_eV_per_atom_of_its_element": {"Y 4d": 0.33, "Ti 3d": 0.54, "Ge 4s": 0.002, "Ge 4p": 0.062}}, "ground_state": {"method": "r²SCAN", "program": "our DFT code", "energy_above_hull_meV_per_atom": 70, "magnetic_order": "antiferromagnetic"}, "notes_on_the_results": {"notes": ["Within 1.5 eV of the Fermi level the density of states, per eV and atom and averaged over about 0.1 eV, is highest (1.11) at −1.15 eV. It stays above half of that from −2.83 to −0.28 eV, which reaches beyond those 1.5 eV. Within 1.5 eV of the Fermi level it is lowest (0.32) at the Fermi level."]}, "run_times": {"this_property": ["Our DFT code, r²SCAN single point with density of states (10 atoms, 243 k-points, 1,536-point k-mesh for the density of states, spin-polarised): 21 s on 16 vCPUs (AMD EPYC)."]}}